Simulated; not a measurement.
{"formula": "TiCoGe", "space_group": "P-62m", "property": "altermagnetism and spin splitting", "method": {"name": "r²SCAN", "program": "dft", "known_error": "Its classing of a given order agreed with a second analysis for all 137 antiferromagnets in our tests, and r²SCAN overstated the largest splitting by 40% in the one metal that we set against photoemission (Yang et al., arXiv:2405.12575)."}, "notes": ["The remaining notes are on the crystal's structure and ground state.", "A crystal with this formula and space group has been made, but this one began from another, predicted structure, and needn't have the same arrangement of atoms.", "r²SCAN puts the magnetic metals Cr, Fe and Co too low in energy beside many of their compounds, so one that has been made can seem unstable, most of all where that element is among its competing phases.", "r²SCAN can give a metal moments that are too large, or that the real one lacks, and can choose the wrong order."], "structure": {"cell": {"a": 6.656, "c": 3.164}, "sites": [["Ti", "3f", 0.3844, 0, 0], ["Co", "1a", 0, 0, 0], ["Co", "2d", "1/3", "2/3", 0.5], ["Ge", "3g", 0.7252, 0, 0.5]], "relaxed_in": "r²SCAN", "starting_structure": "a calculated one from the Open Quantum Materials Database"}, "values": {"is_altermagnet": true, "largest_spin_moment_within_a_sphere_μB": 1.09, "wave_type": "i", "mean_splitting_in_the_top_1_eV_of_filled_states_eV": 0.004, "mean_splitting_in_the_bottom_1_eV_of_empty_states_eV": 0.007, "largest_splitting_in_those_filled_states_eV": 0.037, "largest_spin_polarisation_of_a_current_percent": 0, "is_clearly_below_other_sorts_of_order": false, "best_other_order_less_best_altermagnet_meV_per_magnetic_atom": 3.0}, "ground_state": {"method": "r²SCAN", "program": "dft", "energy_above_hull_meV_per_atom": 61, "magnetic_order": "antiferromagnetic"}, "notes_on_the_results": {"notes": ["In the calculated order, spins are parallel out to 3.16 Å, and opposed in all of the Co2–Co2 pairs at 3.84 Å and in all at 4.98 Å. An element's sites are numbered as they come in the structure. The real crystal's pattern can be another.", "It is an altermagnet, of i-wave type. No translation or inversion takes one spin's atoms to the other's, but a twofold rotation does. So the two spins' bands are split, with a sign that changes across six surfaces through Γ. Of the orders that were searched, the best that isn't an altermagnet lies within 4 meV per magnetic atom of it, which is too close to rank. An order that alternates from cell to cell is no altermagnet. For each of the 3 distinct ways to double the cell, the one that is most like this order was also run, with no atom moved from this order's own relaxed structure. The lowest of those, which alternates across the (100) planes, lies 12 meV per magnetic atom higher. The energy that is given for the best other order counts the lowest of the doubled cells too.", "The splittings leave out spin–orbit coupling, and are between each band and the same band of the other spin at its k-point. A mean splitting is over a mesh of 1,009 k-points that is skewed to keep off the planes where symmetry allows no splitting. The largest splitting found in the top 1 eV of the filled states is 0.037 eV, between −0.95 and −0.92 eV from the Fermi level, at a point near k = (0.19, 0.09, 0.24). Bands are paired in order of energy, which understates a splitting where they cross. By its symmetry, a current is unpolarised in every direction. Here k is in the reciprocal axes of the conventional cell.", "The remaining notes are on the crystal's structure and ground state.", "The crystal lies 61 meV per atom above another structure of this formula, one built by analogy with a form of TiMnGe, in space group Ima2."]}, "run_times": {"this_property": ["r²SCAN single point with band energies (9 atoms, 1,024 k-points, bands at 504 k-points, spin-polarised): 65 s on 16 vCPUs (AMD EPYC).", "r²SCAN single point, 3 runs (spin-polarised): from 31 s (9 atoms, 432 k-points) to 59 s (18 atoms, 6×6×6 k-mesh) on 4 vCPUs (AMD EPYC), summing to 2.3 min.", "r²SCAN single point, 3 runs (18 atoms, 216 k-points, spin-polarised): 30 to 50 s each on 16 vCPUs (AMD EPYC), summing to 1.9 min.", "Together these used 56 vCPU-minutes."]}}